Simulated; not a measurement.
{"formula": "In3Sn", "space_group": "Immm", "property": "Bader charges", "method": {"name": "r²SCAN, with Bader's analysis of the density", "program": "our DFT code", "known_error": "In our tests on over 100 crystals, our DFT code's and VASP's mean charges of an element differed by 0.01 e in the median, and by about 0.3 e at most, in perchlorates, where our DFT code's match a calculation with all the electrons."}, "notes": ["A Bader charge is not an oxidation state: in a salt it's usually smaller, and in an alloy it also counts how the atoms share the space.", "Our own script averages the atoms' charges, and gives any maximum of the density on a bond between two like atoms of a non-metal or metalloid to those atoms.", "Electrons between the atoms, as in an electride, count as an atom's unless the density has a maximum there.", "The values leave out spin–orbit coupling.", "The remaining notes are on the crystal's structure and ground state.", "r²SCAN puts grey tin, the reference for Sn, about 0.1 eV per atom too far below white tin, the metal (against the real difference in Mehl et al., arXiv:2010.07168). So a metal's formation energy can be about 0.1 eV too high for each Sn atom, as our fit to measured intermetallics also finds, with a wide scatter. That changes its energy above the hull only where elemental Sn is a competing phase."], "caution": "The crystal's structure or ground state is in some doubt; see the notes after the results.", "structure": {"cell": {"a": 3.311, "b": 5.681, "c": 11.388}, "sites": [["In", "2a", 0, 0, 0], ["In", "4j", 0.5, 0, 0.2547], ["Sn", "2c", 0.5, 0.5, 0]], "relaxed_in": "r²SCAN", "starting_structure": "a calculated one from the Alexandria database"}, "values": {"mean_charges_e": {"In": 0.05, "Sn": -0.15}, "mean_basin_volumes_Å3": {"In": 26.2, "Sn": 28.4}}, "ground_state": {"method": "r²SCAN", "program": "our DFT code", "energy_above_hull_meV_per_atom": 84, "magnetic_order": "none"}, "notes_on_the_results": {"notes": ["The remaining notes are on the crystal's structure and ground state.", "The crystal's relaxation moved far from the starting structure.", "The crystal's relaxation began in space group Imm2 with 4 atoms in the primitive cell, and ended within 0.03 Å of the higher symmetry of space group Immm.", "Another structure of this formula, one from the Materials Project in space group C2/m, lies 7 meV per atom below the crystal."]}, "run_times": {"this_property": ["Our DFT code, r²SCAN single point with Bader charges (4 atoms, 1,920 k-points): 86 s on 4 vCPUs (Intel Xeon)."]}}